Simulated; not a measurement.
{"formula": "Zn2MnN3", "space_group": "Cmc2_1", "property": "band gap", "method": {"name": "HSE06, without phonons or spin–orbit coupling", "program": "dft", "known_error": "In our tests on 44 magnetic insulators of 3d metals, HSE06 missed the measured gap, mostly an edge of absorption, by 0.7 eV on average, and was usually too wide."}, "notes": ["Whether the gap is direct is judged in the zone of the magnetic cell, which is twice as large as the crystal's primitive cell and folds its bands.", "HSE06 can hold up moments and open a false gap in a compound that is really a metal, as many with one d electron or a mixed valence are.", "The remaining notes are on the crystal's structure and ground state.", "r²SCAN can choose the wrong magnetic order, or give one to a crystal that really has none."], "structure": {"cell": {"a": 9.449, "b": 5.494, "c": 5.17}, "sites": [["Zn", "8b", 0.1647, 0.1677, 0], ["Mn", "4a", 0, 0.3343, 0.4875], ["N", "4a", 0, 0.3613, 0.8431], ["N", "8b", 0.1522, 0.1814, 0.3894]], "relaxed_in": "r²SCAN", "starting_structure": "a calculated one from the Alexandria database"}, "values": {"band_gap_eV": 1.48, "gap_type": "indirect", "least_direct_gap_eV": 1.57}, "ground_state": {"method": "r²SCAN", "program": "dft", "energy_above_hull_meV_per_atom": 40, "band_gap_eV": 0.44, "magnetic_order": "antiferromagnetic"}, "run_times": {"this_property": ["HSE06 single point with band energies (24 atoms, 32 k-points, bands at 7 k-points, spin-polarised): 1.8 min on 16 vCPUs (AMD EPYC)."]}}